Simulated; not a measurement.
{"formula": "LuPu2O6", "space_group": "Immm", "property": "optical response and colour of a metal", "method": {"name": "r²SCAN+U (U = 1 eV on Pu)", "program": "dft", "known_error": "In our tests on 21 metals, its reflectance near 633 nm missed the measured one by 4 percentage points in the median, but by 19 to 28 in copper, TiN and AuAl₂, and in an earlier test by 38 in VN."}, "notes": ["The spectrum is that of independent particles, without local fields or spin–orbit coupling. The free electrons' damping isn't calculated, but taken as 0.1 eV. The transitions between bands are smeared by 0.1 eV, and their lifetimes, which would smooth peaks and dips, are left out.", "A reflectance is a flat surface's at normal incidence, and the colour is that of its mirror reflection in daylight. They and ε are means over polarisations. The film is free-standing and has that mean ε, and the sunlight is AM1.5G. The sphere is far smaller than the wavelength, and a value for a range is a mean over photon energy.", "The remaining notes are on the crystal's structure and ground state.", "r²SCAN+U can choose the wrong magnetic order, or give one to a crystal that really has none."], "caution": "Some of these results are doubtful; see the notes after them.", "values": {"unscreened_plasma_energy_of_free_electrons_eV": null, "polarisation_of_plasmon_and_onset": "none, as they are those of the mean ε", "lowest_plasmon_eV": null, "interband_onset_eV": null, "reflectance_percent": {"450 nm": 21, "550 nm": 20, "633 nm": 21, "650 nm": 21}, "permittivity_at_633_nm": {"ε1": 6.3, "ε2": 2.4}, "interband_ε2": {"0.5 eV": 8.1, "0.75 eV": 1.7, "1 eV": 1.3, "1.25 eV": 2.4, "1.5 eV": 2.0, "2 eV": 2.5, "3 eV": 3.0, "5 eV": 4.4}, "colour_CIELAB": {"L*": 52, "a*": -1, "b*": -1, "C*": 1}, "sunlight_absorbed_by_an_opaque_piece_percent": 79, "daylight_through_a_10_nm_film_percent": 72, "width_of_hyperbolic_range_eV": null, "absorption_of_a_small_sphere_in_water_um2_per_um3": {"400 to 700 nm": 8.0, "700 to 1350 nm": 3.2}, "mean_interband_ε2_from_800_to_2500_nm": 2.4}, "structure": {"cell": {"a": 3.809, "b": 5.314, "c": 11.155}, "sites": [["Lu", "2a", 0, 0, 0], ["Pu", "4i", 0, 0, 0.3344], ["O", "4h", 0, 0.2461, 0.5], ["O", "8l", 0, 0.2529, 0.1686]], "relaxed_in": "r²SCAN+U (U = 1 eV on Pu)", "starting_structure": "a guess, made by putting other elements into another crystal's structure, and relaxing or resizing it with learned potentials"}, "ground_state": {"method": "r²SCAN+U", "program": "dft", "energy_above_hull_meV_per_atom": 3, "magnetic_order": "ferromagnetic"}, "notes_on_the_results": {"notes": ["In this method it is a semimetal, whose few free carriers depend on how the Fermi level is smeared. Their plasma energy comes out about 0.7 eV (0.4 along a, 0.6 along b and 1.0 along c), which is too rough to count as a value, and the plasmon gets none either.", "Up to 8 eV, the mean ε₂ of the transitions between bands has local peaks of 3.4 at 2.8 eV, 4.5 at 5.1 eV and 3.9 at 7.0 eV. It is already over 1 at 0.3 eV, the lowest energy that is looked at, so no onset is given.", "Between 0.5 and 5 eV, a small sphere of it in water absorbs with its most prominent peak at 0.72 eV, where its cross-section for each volume is 12 μm² per μm³ and ε is −3.2 + 2.3i for the polarisation that absorbs most. By 5 eV that cross-section has risen further, to 25. The sphere's plasmon needs ε₁ near −3.5 and a small ε₂.", "From 0.54 eV to 0.75 eV the crystal is hyperbolic: ε₁ is negative for one polarisation and positive for another, and in both larger in size than ε₂. The loss matters least at 0.68 eV, where ε is 4.0 + 0.97i along a, 5.5 + 2.7i along b and −4.7 + 3.9i along c. Its lower end is set by the negative ε₁, and just beyond it ε is −12 + 13i at 20° from c. Its upper end is set by the negative ε₁, and just beyond it ε is −1.8 + 1.8i at 10° from c.", "These are the figures of the magnetic order that is given, and can change much with that order. The plasma energy and colour can be far off if the moments are false. Correlation, which makes the electrons of a narrow f band heavier, is left out, so the real plasma energies are probably lower. Its magnetic order, with its orbitals, has less symmetry than the structure, and so adds to any difference between polarisations. Domains, or warmth, would average that part out. r²SCAN+U misplaces the f levels of Pu, so the transitions from or to them are unreliable.", "The order of its spins splits polarisations that the structure makes alike, so its contrast between polarisations and any hyperbolic range may owe something to that order, and aren't given as values.", "The remaining notes are on the crystal's structure and ground state.", "The ground state's moments on plutonium are the spins alone, without the orbital moments that spin–orbit coupling brings. The real moments on plutonium, and their order, may be quite different, or they may vanish.", "An order of the f orbitals strains the crystal by up to 1.0% and shifts atoms by up to 0.01 Å, which is averaged out in the structure that is given.", "The crystal comes out as a metal with its U, which suits insulators: a U favours moments, and an order of charges or orbitals that would open a gap can be missed."]}, "run_times": {"this_property": ["r²SCAN+U single point with independent-particle optics (9 atoms, 960 k-points, 66 empty bands, k·p interpolation between the k-points, spin-polarised): 74 min on 16 vCPUs (Intel Xeon)."]}}